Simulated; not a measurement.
{"formula": "LaZn2GaGe", "space_group": "Imm2", "property": "Bader charges", "method": {"name": "r²SCAN, with Bader's analysis of the density", "program": "our DFT code", "known_error": "In our tests on over 100 crystals, our DFT code's and VASP's mean charges of an element differed by 0.01 e in the median, and by about 0.3 e at most, in perchlorates, where our DFT code's match a calculation with all the electrons."}, "notes": ["Sites are numbered by element in the order of the structure's list, and are given only where an element's atoms differ by 0.05 e or more.", "A Bader charge is not an oxidation state: in a salt it's usually smaller, and in an alloy it also counts how the atoms share the space.", "Our own script averages the atoms' charges, and gives any maximum of the density on a bond between two like atoms of a non-metal or metalloid to those atoms.", "Electrons between the atoms, as in an electride, count as an atom's unless the density has a maximum there."], "caution": "The crystal's structure or ground state is in some doubt; see the notes after the results.", "structure": {"cell": {"a": 4.318, "b": 4.334, "c": 10.469}, "sites": [["La", "2a", 0, 0, 0], ["Zn", "2a", 0, 0, 0.371], ["Zn", "2b", 0, 0.5, 0.2505], ["Ga", "2b", 0, 0.5, 0.7503], ["Ge", "2a", 0, 0, 0.6055]], "relaxed_in": "r²SCAN", "starting_structure": "a calculated one from the Alexandria database"}, "values": {"mean_charges_e": {"La": 1.48, "Zn": -0.21, "Ga": -0.16, "Ge": -0.9}, "charges_of_unlike_sites_e": {"Zn1": -0.31, "Zn2": -0.1}, "mean_basin_volumes_Å3": {"La": 22.8, "Zn": 16.9, "Ga": 18.5, "Ge": 22.9}}, "ground_state": {"method": "r²SCAN", "program": "our DFT code", "energy_above_hull_meV_per_atom": 48, "magnetic_order": "none"}, "notes_on_the_results": {"notes": ["The remaining notes are on the crystal's structure and ground state.", "The crystal lies 48 meV per atom above another structure of this formula, one built by analogy with a form of LaCu₂GaGe, in space group P4/nmm."]}, "run_times": {"this_property": ["Our DFT code, r²SCAN single point with Bader charges (5 atoms, 864 k-points): 27 s on 4 vCPUs (AMD EPYC)."]}}